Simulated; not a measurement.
{"formula": "La2TiIr4Ga3", "space_group": "P-4m2", "property": "electric field gradients and quadrupole couplings", "method": {"name": "r²SCAN", "program": "dft", "known_error": "These runs use's own PAW data, which differ from the ground state's."}, "notes": ["The gradients are for atoms at rest. Vzz is the tensor's principal value of largest size. A coupling is the size of eQVzz/h, for the isotope's tabulated quadrupole moment Q (Stone, IAEA, INDC(NDS)-0833, 2021). A site's number counts its element's sites in the structure's order.", "Spin–orbit coupling is left out, which can move the gradients at and beside Ir. In our tests it moved some heavy elements' by next to nothing, and Bi's in Bi₂Se₃ by over half."], "caution": "Some of these results are doubtful; see the notes after them.", "values": {"sites": {"La": {"Vzz_1e21_V_per_m2": 1.31, "asymmetry": 0.79, "isotope": "139La", "quadrupole_coupling_size_MHz": 6.55, "highest_NQR_line_MHz": 1.31}, "Ti": {"Vzz_1e21_V_per_m2": 0.75, "asymmetry": 0.0, "isotope": "49Ti", "quadrupole_coupling_size_MHz": 4.49, "highest_NQR_line_MHz": 0.962}, "Ir1": {"Vzz_1e21_V_per_m2": 31.2, "asymmetry": 0.0, "Vzz_axis": "along c", "isotope": "191Ir", "quadrupole_coupling_size_MHz": 616, "highest_NQR_line_MHz": 308}, "Ir2": {"Vzz_1e21_V_per_m2": 27.4, "asymmetry": 0.0, "Vzz_axis": "along c", "isotope": "191Ir", "quadrupole_coupling_size_MHz": 542, "highest_NQR_line_MHz": 271}, "Ir3": {"Vzz_1e21_V_per_m2": -28.2, "asymmetry": 0.79, "Vzz_axis": "along c (towards a neighbouring Ga)", "isotope": "191Ir", "quadrupole_coupling_size_MHz": 555, "highest_NQR_line_MHz": 305}, "Ga1": {"Vzz_1e21_V_per_m2": 1.36, "asymmetry": 0.0, "isotope": "69Ga", "quadrupole_coupling_size_MHz": 5.64, "highest_NQR_line_MHz": 2.82}, "Ga2": {"Vzz_1e21_V_per_m2": -3.14, "asymmetry": 0.01, "isotope": "69Ga", "quadrupole_coupling_size_MHz": 13.0, "highest_NQR_line_MHz": 6.5}}}, "structure": {"cell": {"a": 4.237, "c": 10.632}, "sites": [["La", "2g", 0, 0.5, 0.2654], ["Ti", "1a", 0, 0, 0], ["Ir", "1c", 0.5, 0.5, 0.5], ["Ir", "1d", 0, 0, 0.5], ["Ir", "2g", 0, 0.5, 0.8638], ["Ga", "1b", 0.5, 0.5, 0], ["Ga", "2g", 0, 0.5, 0.6224]], "relaxed_in": "r²SCAN", "starting_structure": "a calculated one from the Alexandria database"}, "ground_state": {"method": "r²SCAN", "program": "dft", "energy_above_hull_meV_per_atom": 21, "magnetic_order": "none"}, "notes_on_the_results": {"notes": ["By Löwdin's projections in the DFT code, Ir1's d orbitals hold 8.09 electrons, and dxy + dx²−y² − (dxz + dyz)/2 − dz² is −0.14, with z along the axis of Vzz; Ir2's d orbitals hold 8.07 electrons, and dxy + dx²−y² − (dxz + dyz)/2 − dz² is −0.16, with z along the axis of Vzz; Ir3's d orbitals hold 8.12 electrons, and dxy + dx²−y² − (dxz + dyz)/2 − dz² is +0.08, with z along the axis of Vzz. These counts move charge from anions to cations, so they compare only between sites with like neighbours, and to about 0.03 electron. A positive imbalance makes Vzz more positive, but uneven p orbitals, which aren't counted, often outweigh it.", "The gradient at Ir1, Ir2 and Ir3 is less sure than the known error says.", "At La, Ti, Ga1 and Ga2, a coarser mesh of k-points may change the gradient by up to a quarter, or by 0.04 × 10²¹ V/m² where it is small."]}, "run_times": {"this_property": ["r²SCAN single point with electric field gradients (10 atoms, 2,000 k-points): 93 s on 4 vCPUs (Intel Xeon).", "r²SCAN single point with electric field gradients on a coarser k-mesh as a check (10 atoms, 968 k-points): 77 s on 4 vCPUs (Intel Xeon).", "r²SCAN single point (10 atoms, 432 k-points): 44 s on 4 vCPUs (AMD EPYC).", "Together these used 14 vCPU-minutes."]}}